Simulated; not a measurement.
{"formula": "HgFe(SCN)4", "space_group": "I-4", "property": "band gap and magnetic moments under pressure", "method": {"name": "r²SCAN, from cells of slightly less and more volume with the shape and atoms relaxed, at 0 K", "program": "dft", "known_error": "In our tests of r²SCAN on nine mostly stiff crystals without moments, the gap's dE/d ln V was on average 1.0 eV from the measured one and its dE/dP 7 meV per GPa, though a soft crystal's error per GPa can be many times that, and those tests say nothing of a magnet's slopes."}, "notes": ["The slopes leave out spin–orbit coupling, which can change them.", "The remaining notes are on the crystal's structure and ground state.", "r²SCAN can choose the wrong magnetic order, or give one to a crystal that really has none."], "caution": "Some of these results are doubtful; see the notes after them.", "structure": {"cell": {"a": 11.229, "c": 4.492}, "sites": [["Hg", "2a", 0, 0, 0], ["Fe", "2c", 0, 0.5, 0.25], ["C", "8g", 0.0747, 0.2751, 0.8852], ["N", "8g", 0.045, 0.3603, 0.015], ["S", "8g", 0.119, 0.1582, 0.6993]], "relaxed_in": "r²SCAN", "starting_structure": "a calculated one from the Materials Project"}, "values": {"gap_slope_with_pressure_meV_per_GPa": -65.7, "gap_slope_with_log_volume_eV": 0.4, "least_direct_gap_slope_with_log_volume_eV": -0.08, "log_moment_slope_with_log_volume": 0.02, "hydrostatic_bulk_modulus_GPa": 6.1}, "ground_state": {"method": "r²SCAN", "program": "dft", "energy_above_hull_meV_per_atom": 298, "band_gap_eV": 0.47, "band_gap_with_spin_orbit_eV": 0.47, "magnetic_order": "ferromagnetic", "kind_of_order_is_decided_in_this_method": false}, "notes_on_the_results": {"notes": ["With 2% less and more volume (steps of 0.02 in ln V), and the shape and atoms relaxed, in the same magnetic order, the pressure changes by +0.13 and −0.11 GPa, which is a bulk modulus of 6.1 GPa. Each 1% of volume changes a by −0.02% and c by 1.04%.", "The r²SCAN gap changes by −8 meV when squeezed and by +8 meV when stretched, so dE/d ln V is 0.40 eV and dE/dP is −65.7 meV per GPa.", "The least direct gap changes by +2 meV when squeezed and by −1 meV when stretched, so its dE/d ln V is −0.08 eV and its dE/dP is 12.7 meV per GPa.", "The integral of the spin density's size, which is 0.29 μB per atom, changes by −0.04% when squeezed and by +0.05% when stretched, so d ln m/d ln V is 0.02. The net moment doesn't change.", "A slope of under 1 eV in the volume is within the method's error, so even its sign is unsure.", "The remaining notes are on the crystal's structure and ground state.", "The magnetic order is undecided, since the lowest states are too close to rank with confidence.", "The gap depends on the order: in r²SCAN and on the same k-points, another state, with opposed spins and no net moment, has a gap that is 0.06 eV wider.", "A distortion to a lower symmetry strains the crystal by up to 0.2% and shifts atoms by up to 0.06 Å, which is averaged out in the structure that is given.", "Without a U, the gap in r²SCAN of a compound with moments on an open d shell can be several times too narrow."]}, "run_times": {"this_property": ["r²SCAN relaxation in a fixed cell, 11 runs (28 atoms, 75 k-points, spin-polarised): from 2.8 min (3 steps) to 8.8 min (6 steps) on 16 vCPUs (Intel Xeon), summing to 50 min.", "r²SCAN single point, 3 runs (14 atoms, 162 k-points, spin-polarised): 31 to 35 s each on 16 vCPUs (Intel Xeon), summing to 1.7 min.", "r²SCAN single point with band energies, 3 runs (14 atoms, 162 k-points, bands at 89 k-points, spin-polarised): 55 to 80 s each on 16 vCPUs (Intel Xeon), summing to 3.3 min.", "Together these used 15 vCPU-hours."]}}